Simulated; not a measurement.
{"material": "Mg₀.₁₈₇₅Zn₀.₈₁₂₅O/Mg₀.₀₆₂₅Zn₀.₉₃₇₅O on GaN(10−10)", "family": "junctions of wurtzite nitrides and oxides", "design": {"substrate": "GaN", "face": "10-10", "first": "Mg0.1875Zn0.8125O", "second": "Mg0.0625Zn0.9375O"}, "junction": "Mg₀.₁₈₇₅Zn₀.₈₁₂₅O/Mg₀.₀₆₂₅Zn₀.₉₃₇₅O on GaN(10−10)", "substrate": "GaN", "face": "10-10", "method": "VASP. Each layer is strained to the substrate's lattice and relaxed in r²SCAN+rVV10. Its band edges are HSE06's, plus the shift that spin–orbit coupling gives the valence edge in r²SCAN. A superlattice of the two, relaxed in r²SCAN, lines them up. An alloy's conduction edge is the centre of its lowest unfolded valley.", "check_against_measurements": {"summary": "Against ten measured wurtzite junctions, all with GaN or ZnO as one side, changes in the barrier for holes were worse than predicting none. That comes from ScAlN on GaN, which missed a second-hand value (Jin et al., 2020, as quoted by Lonergan et al., 2026) by 0.79 eV. Our DFT code gives the same barrier within 0.01, and the cause is unchecked. Scandium was left out of these rules after that was seen. The other nine missed by 0.07 on average, where their measured barriers average only 0.11 and none is over 0.25, so they miss the bar too. Of four barriers for electrons, two came out at about half the measured value, and one at over twice it. Larger barriers are unchecked, and the gaps weren't scored.", "properties": {"barrier for electrons": {"bar": "missed, with only four measured junctions against the six needed, which were 0.18 eV off on barriers that average 0.33", "least_change_taken_as_resolved": "0.35 eV"}, "barrier for holes": {"bar": "missed, with an error in a change of 0.25 eV, or 0.09 without one junction with scandium, where predicting no change has 0.17 and the bar is half of that", "least_change_taken_as_resolved": "0.35 eV"}}, "failed": {"barrier for holes, counting one junction with scandium, which was then left out of the family": "an error in a change of 0.25 eV, against a bar of 0.09 and 0.17 for predicting no change"}}, "limits": "The atoms are at rest and the interfaces abrupt. Each layer is taken as coherent and uniform, whether or not it could be grown so. This method's gaps are mostly too small, by up to about 0.3 eV in cubic III–V compounds, 0.5 in cubic II–VI ones and 0.9 in ZnO, so it can close a narrow gap that is really open. An alloy's small cell can split its top valence bands without any strain, which lifts its valence edge. The small cell also mixes the valleys, so the conduction edge can lie 0.3 eV above the cell's lowest level, and is then uncertain by about 0.1.", "definition": "A barrier is the step in energy that a carrier meets in passing from the first layer into the second, as the mean of the superlattice's two interfaces. For electrons it is the second layer's conduction edge less the first's, and for holes the first layer's valence edge less the second's.", "barriers_eV": {"HSE06": {"electrons": -0.15, "holes": -0.093}, "HSE06 with spin–orbit coupling": {"electrons": -0.15, "holes": -0.092}}, "alignment_as_calculated": "of type I, with both carriers in the second layer, though its smaller barrier is near enough to zero for the method's error to change the type", "first_layer": {"material": "Mg0.1875Zn0.8125O", "cell": "one special quasirandom structure of 32 atoms", "unstrained_a_by_Vegards_law_A": 3.229, "mean_strain_in_plane_percent": -1.02, "strain_along_growth_axis_percent": 1.27, "mean_tensile_stress_in_plane_GPa": -1.6, "mean_bond_lengths_A": {"Mg–O": 1.954, "Zn–O": 1.968}, "band_gap_eV": {"HSE06": 2.856, "HSE06 with spin–orbit coupling": 2.847}, "HSE06_valleys_above_conduction_edge_eV": {"Γ": [0.0], "U": [4.61, 4.63, 4.61], "M": [5.17, 5.28, 5.16], "K": [6.4]}, "r2SCAN_splitting_of_top_two_valence_bands_by_strain_and_the_cells_low_symmetry_eV": 0.085, "structure_before_relaxing": {"cell_A": [[10.362, 0.0, 0.0], [0.0, 6.364, 0.0], [0.0, -3.182, 5.627]], "symbols": ["Mg", "O", "Zn", "O", "Zn", "O", "Zn", "O", "Mg", "O", "Zn", "O", "Zn", "O", "Mg", "O", "Zn", "O", "Zn", "O", "Zn", "O", "Zn", "O", "Zn", "O", "Zn", "O", "Zn", "O", "Zn", "O"], "positions_A": [[1.295, 0.0, 1.876], [3.238, 0.0, 1.876], [3.886, 1.591, 0.938], [0.648, 1.591, 0.938], [1.295, -1.591, 4.689], [3.238, -1.591, 4.689], [3.886, 0.0, 3.751], [0.648, 0.0, 3.751], [1.295, 3.182, 1.876], [3.238, 3.182, 1.876], [3.886, 4.773, 0.938], [0.648, 4.773, 0.938], [1.295, 1.591, 4.689], [3.238, 1.591, 4.689], [3.886, 3.182, 3.751], [0.648, 3.182, 3.751], [6.476, 0.0, 1.876], [8.419, 0.0, 1.876], [9.067, 1.591, 0.938], [5.829, 1.591, 0.938], [6.476, -1.591, 4.689], [8.419, -1.591, 4.689], [9.067, 0.0, 3.751], [5.829, 0.0, 3.751], [6.476, 3.182, 1.876], [8.419, 3.182, 1.876], [9.067, 4.773, 0.938], [5.829, 4.773, 0.938], [6.476, 1.591, 4.689], [8.419, 1.591, 4.689], [9.067, 3.182, 3.751], [5.829, 3.182, 3.751]]}, "structure_after_relaxing": {"cell_A": [[10.362, 0.0, 0.0], [0.0, 6.364, 0.0], [0.0, -3.182, 5.664]], "symbols": ["Mg", "O", "Zn", "O", "Zn", "O", "Zn", "O", "Mg", "O", "Zn", "O", "Zn", "O", "Mg", "O", "Zn", "O", "Zn", "O", "Zn", "O", "Zn", "O", "Zn", "O", "Zn", "O", "Zn", "O", "Zn", "O"], "positions_A": [[1.269, 0.003, 1.883], [3.234, -0.001, 1.907], [3.87, 1.601, 0.945], [0.666, 1.593, 0.935], [1.277, -1.584, 4.739], [3.256, -1.6, 4.741], [3.865, -0.003, 3.773], [0.668, 0.0, 3.745], [1.267, 3.185, 1.877], [3.229, 3.181, 1.924], [3.871, 4.761, 0.946], [0.666, 4.777, 0.936], [1.277, 1.584, 4.74], [3.256, 1.593, 4.742], [3.86, 3.178, 3.777], [0.685, 3.182, 3.747], [6.464, 0.002, 1.893], [8.44, 0.0, 1.901], [9.056, 1.591, 0.923], [5.846, 1.596, 0.926], [6.461, -1.594, 4.723], [8.433, -1.594, 4.73], [9.057, -0.001, 3.768], [5.842, 0.001, 3.754], [6.474, 3.183, 1.906], [8.448, 3.182, 1.906], [9.056, 4.774, 0.923], [5.846, 4.77, 0.927], [6.461, 1.596, 4.723], [8.433, 1.592, 4.73], [9.074, 3.181, 3.771], [5.821, 3.183, 3.757]]}}, "second_layer": {"material": "Mg0.0625Zn0.9375O", "cell": "one special quasirandom structure of 32 atoms", "unstrained_a_by_Vegards_law_A": 3.229, "mean_strain_in_plane_percent": -1.03, "strain_along_growth_axis_percent": 1.27, "mean_tensile_stress_in_plane_GPa": -1.7, "mean_bond_lengths_A": {"Mg–O": 1.953, "Zn–O": 1.966}, "band_gap_eV": {"HSE06": 2.613, "HSE06 with spin–orbit coupling": 2.605}, "HSE06_valleys_above_conduction_edge_eV": {"Γ": [0.0], "U": [4.73, 4.77, 4.73], "M": [5.25, 5.38, 5.24], "K": [6.72]}, "r2SCAN_splitting_of_top_two_valence_bands_by_strain_and_the_cells_low_symmetry_eV": 0.077, "structure_before_relaxing": {"cell_A": [[10.362, 0.0, 0.0], [0.0, 6.364, 0.0], [0.0, -3.182, 5.628]], "symbols": ["Mg", "O", "Zn", "O", "Zn", "O", "Zn", "O", "Zn", "O", "Zn", "O", "Zn", "O", "Zn", "O", "Zn", "O", "Zn", "O", "Zn", "O", "Zn", "O", "Zn", "O", "Zn", "O", "Zn", "O", "Zn", "O"], "positions_A": [[1.295, 0.0, 1.876], [3.238, 0.0, 1.876], [3.886, 1.591, 0.938], [0.648, 1.591, 0.938], [1.295, -1.591, 4.69], [3.238, -1.591, 4.69], [3.886, 0.0, 3.752], [0.648, 0.0, 3.752], [1.295, 3.182, 1.876], [3.238, 3.182, 1.876], [3.886, 4.773, 0.938], [0.648, 4.773, 0.938], [1.295, 1.591, 4.69], [3.238, 1.591, 4.69], [3.886, 3.182, 3.752], [0.648, 3.182, 3.752], [6.476, 0.0, 1.876], [8.419, 0.0, 1.876], [9.067, 1.591, 0.938], [5.829, 1.591, 0.938], [6.476, -1.591, 4.69], [8.419, -1.591, 4.69], [9.067, 0.0, 3.752], [5.829, 0.0, 3.752], [6.476, 3.182, 1.876], [8.419, 3.182, 1.876], [9.067, 4.773, 0.938], [5.829, 4.773, 0.938], [6.476, 1.591, 4.69], [8.419, 1.591, 4.69], [9.067, 3.182, 3.752], [5.829, 3.182, 3.752]]}, "structure_after_relaxing": {"cell_A": [[10.362, 0.0, 0.0], [0.0, 6.364, 0.0], [0.0, -3.182, 5.664]], "symbols": ["Mg", "O", "Zn", "O", "Zn", "O", "Zn", "O", "Zn", "O", "Zn", "O", "Zn", "O", "Zn", "O", "Zn", "O", "Zn", "O", "Zn", "O", "Zn", "O", "Zn", "O", "Zn", "O", "Zn", "O", "Zn", "O"], "positions_A": [[1.271, 0.003, 1.888], [3.231, -0.002, 1.907], [3.874, 1.584, 0.942], [0.664, 1.587, 0.927], [1.278, -1.581, 4.729], [3.253, -1.591, 4.742], [3.873, -0.003, 3.763], [0.665, 0.001, 3.745], [1.278, 3.184, 1.886], [3.253, 3.18, 1.909], [3.875, 4.775, 0.943], [0.663, 4.781, 0.929], [1.277, 1.583, 4.731], [3.252, 1.586, 4.743], [3.867, 3.179, 3.773], [0.666, 3.182, 3.757], [6.473, 0.004, 1.893], [8.445, -0.001, 1.908], [9.055, 1.595, 0.934], [5.845, 1.592, 0.924], [6.46, -1.588, 4.725], [8.431, -1.594, 4.74], [9.057, -0.003, 3.777], [5.844, 0.003, 3.752], [6.461, 3.186, 1.895], [8.432, 3.18, 1.911], [9.055, 4.765, 0.936], [5.845, 4.778, 0.925], [6.46, 1.595, 4.725], [8.432, 1.589, 4.741], [9.057, 3.179, 3.772], [5.84, 3.185, 3.756]]}}, "superlattice_before_relaxing": {"cell_A": [[10.362, 0.0, 0.0], [0.0, 6.364, 0.0], [0.0, 0.0, 22.655]], "symbols": ["Mg", "O", "Zn", "O", "Zn", "O", "Zn", "O", "Mg", "O", "Zn", "O", "Zn", "O", "Mg", "O", "Zn", "O", "Zn", "O", "Zn", "O", "Zn", "O", "Zn", "O", "Zn", "O", "Zn", "O", "Zn", "O", "Mg", "O", "Zn", "O", "Zn", "O", "Zn", "O", "Mg", "O", "Zn", "O", "Zn", "O", "Mg", "O", "Zn", "O", "Zn", "O", "Zn", "O", "Zn", "O", "Zn", "O", "Zn", "O", "Zn", "O", "Zn", "O", "Mg", "O", "Zn", "O", "Zn", "O", "Zn", "O", "Zn", "O", "Zn", "O", "Zn", "O", "Zn", "O", "Zn", "O", "Zn", "O", "Zn", "O", "Zn", "O", "Zn", "O", "Zn", "O", "Zn", "O", "Zn", "O", "Mg", "O", "Zn", "O", "Zn", "O", "Zn", "O", "Zn", "O", "Zn", "O", "Zn", "O", "Zn", "O", "Zn", "O", "Zn", "O", "Zn", "O", "Zn", "O", "Zn", "O", "Zn", "O", "Zn", "O", "Zn", "O"], "positions_A": [[1.269, 0.003, 1.883], [3.234, 6.363, 1.907], [3.87, 1.601, 0.945], [0.666, 1.593, 0.935], [1.277, 4.78, 4.739], [3.256, 4.764, 4.741], [3.865, 6.361, 3.773], [0.668, 0.0, 3.745], [1.267, 3.185, 1.877], [3.229, 3.181, 1.924], [3.871, 4.761, 0.946], [0.666, 4.777, 0.936], [1.277, 1.584, 4.74], [3.256, 1.593, 4.742], [3.86, 3.178, 3.777], [0.685, 3.182, 3.747], [6.464, 0.002, 1.893], [8.44, 0.0, 1.901], [9.056, 1.591, 0.923], [5.846, 1.596, 0.926], [6.461, 4.77, 4.723], [8.433, 4.77, 4.73], [9.057, 6.363, 3.768], [5.842, 0.001, 3.754], [6.474, 3.183, 1.906], [8.448, 3.182, 1.906], [9.056, 4.774, 0.923], [5.846, 4.77, 0.927], [6.461, 1.596, 4.723], [8.433, 1.592, 4.73], [9.074, 3.181, 3.771], [5.821, 3.183, 3.757], [1.269, 3.185, 7.546], [3.234, 3.181, 7.571], [3.87, 4.783, 6.609], [0.666, 4.775, 6.599], [1.277, 1.598, 10.403], [3.256, 1.582, 10.405], [3.865, 3.179, 9.437], [0.668, 3.182, 9.409], [1.267, 0.003, 7.54], [3.229, 6.363, 7.588], [3.871, 1.579, 6.61], [0.666, 1.595, 6.6], [1.277, 4.766, 10.404], [3.256, 4.775, 10.405], [3.86, 6.36, 9.44], [0.685, 0.0, 9.411], [6.464, 3.184, 7.556], [8.44, 3.182, 7.565], [9.056, 4.773, 6.587], [5.846, 4.778, 6.59], [6.461, 1.588, 10.387], [8.433, 1.588, 10.393], [9.057, 3.181, 9.431], [5.842, 3.183, 9.418], [6.474, 0.001, 7.57], [8.448, 0.0, 7.569], [9.056, 1.592, 6.587], [5.846, 1.588, 6.59], [6.461, 4.778, 10.387], [8.433, 4.774, 10.394], [9.074, 6.363, 9.435], [5.821, 0.001, 9.421], [1.271, 0.003, 13.215], [3.231, 6.362, 13.234], [3.874, 1.584, 12.269], [0.664, 1.587, 12.254], [1.278, 4.783, 16.056], [3.253, 4.773, 16.069], [3.873, 6.361, 15.09], [0.665, 0.001, 15.072], [1.278, 3.184, 13.213], [3.253, 3.18, 13.236], [3.875, 4.775, 12.27], [0.663, 4.781, 12.256], [1.277, 1.583, 16.058], [3.252, 1.586, 16.07], [3.867, 3.179, 15.1], [0.666, 3.182, 15.084], [6.473, 0.004, 13.22], [8.445, 6.363, 13.236], [9.055, 1.595, 12.262], [5.845, 1.592, 12.252], [6.46, 4.776, 16.052], [8.431, 4.77, 16.067], [9.057, 6.361, 15.104], [5.844, 0.003, 15.08], [6.461, 3.186, 13.222], [8.432, 3.18, 13.238], [9.055, 4.765, 12.263], [5.845, 4.778, 12.252], [6.46, 1.595, 16.052], [8.432, 1.589, 16.068], [9.057, 3.179, 15.099], [5.84, 3.185, 15.083], [1.271, 3.185, 18.879], [3.231, 3.18, 18.898], [3.874, 4.766, 17.933], [0.664, 4.769, 17.918], [1.278, 1.601, 21.72], [3.253, 1.591, 21.733], [3.873, 3.179, 20.754], [0.665, 3.183, 20.736], [1.278, 0.002, 18.877], [3.253, 6.362, 18.9], [3.875, 1.593, 17.934], [0.663, 1.599, 17.92], [1.277, 4.765, 21.723], [3.252, 4.768, 21.734], [3.867, 6.361, 20.764], [0.666, 0.0, 20.748], [6.473, 3.186, 18.884], [8.445, 3.181, 18.9], [9.055, 4.777, 17.926], [5.845, 4.774, 17.916], [6.46, 1.594, 21.716], [8.431, 1.588, 21.731], [9.057, 3.179, 20.768], [5.844, 3.185, 20.744], [6.461, 0.004, 18.886], [8.432, 6.362, 18.902], [9.055, 1.583, 17.927], [5.845, 1.596, 17.916], [6.46, 4.777, 21.716], [8.432, 4.771, 21.732], [9.057, 6.361, 20.763], [5.84, 0.003, 20.747]]}, "superlattice_after_relaxing": {"cell_A": [[10.362, 0.0, 0.0], [0.0, 6.364, 0.0], [0.0, 0.0, 22.655]], "symbols": ["Mg", "O", "Zn", "O", "Zn", "O", "Zn", "O", "Mg", "O", "Zn", "O", "Zn", "O", "Mg", "O", "Zn", "O", "Zn", "O", "Zn", "O", "Zn", "O", "Zn", "O", "Zn", "O", "Zn", "O", "Zn", "O", "Mg", "O", "Zn", "O", "Zn", "O", "Zn", "O", "Mg", "O", "Zn", "O", "Zn", "O", "Mg", "O", "Zn", "O", "Zn", "O", "Zn", "O", "Zn", "O", "Zn", "O", "Zn", "O", "Zn", "O", "Zn", "O", "Mg", "O", "Zn", "O", "Zn", "O", "Zn", "O", "Zn", "O", "Zn", "O", "Zn", "O", "Zn", "O", "Zn", "O", "Zn", "O", "Zn", "O", "Zn", "O", "Zn", "O", "Zn", "O", "Zn", "O", "Zn", "O", "Mg", "O", "Zn", "O", "Zn", "O", "Zn", "O", "Zn", "O", "Zn", "O", "Zn", "O", "Zn", "O", "Zn", "O", "Zn", "O", "Zn", "O", "Zn", "O", "Zn", "O", "Zn", "O", "Zn", "O", "Zn", "O"], "positions_A": [[1.272, -0.0, 1.886], [3.231, 6.363, 1.906], [3.869, 1.6, 0.949], [0.671, 1.589, 0.945], [1.277, 4.779, 4.74], [3.256, 4.762, 4.732], [3.863, 6.362, 3.77], [0.671, -0.001, 3.745], [1.271, 3.182, 1.879], [3.228, 3.181, 1.926], [3.869, 4.762, 0.95], [0.671, 4.774, 0.945], [1.278, 1.584, 4.74], [3.257, 1.599, 4.732], [3.864, 3.181, 3.771], [0.688, 3.181, 3.745], [6.464, 0.001, 1.91], [8.44, -0.0, 1.903], [9.06, 1.59, 0.926], [5.842, 1.595, 0.943], [6.462, 4.767, 4.735], [8.436, 4.771, 4.731], [9.061, 6.363, 3.766], [5.842, 0.0, 3.77], [6.473, 3.183, 1.918], [8.447, 3.182, 1.907], [9.06, 4.774, 0.925], [5.842, 4.771, 0.944], [6.462, 1.598, 4.735], [8.436, 1.592, 4.731], [9.077, 3.181, 3.77], [5.82, 3.182, 3.768], [1.273, 3.182, 7.543], [3.232, 3.181, 7.559], [3.868, 4.785, 6.6], [0.671, 4.772, 6.603], [1.281, 1.602, 10.398], [3.259, 1.58, 10.385], [3.864, 3.181, 9.422], [0.671, 3.182, 9.401], [1.271, -0.0, 7.539], [3.228, 6.364, 7.579], [3.868, 1.578, 6.6], [0.672, 1.592, 6.603], [1.281, 4.762, 10.398], [3.259, 4.783, 10.385], [3.864, 6.364, 9.422], [0.692, -0.0, 9.406], [6.464, 3.184, 7.567], [8.441, 3.183, 7.562], [9.06, 4.773, 6.587], [5.844, 4.776, 6.599], [6.464, 1.585, 10.39], [8.436, 1.589, 10.39], [9.06, 3.182, 9.425], [5.842, 3.184, 9.426], [6.475, 0.002, 7.572], [8.449, 0.001, 7.568], [9.06, 1.592, 6.587], [5.844, 1.59, 6.599], [6.464, 4.782, 10.39], [8.436, 4.775, 10.39], [9.08, 6.363, 9.431], [5.82, 0.002, 9.421], [1.274, 0.001, 13.221], [3.229, 6.364, 13.221], [3.871, 1.588, 12.25], [0.665, 1.581, 12.259], [1.276, 4.782, 16.065], [3.251, 4.774, 16.061], [3.871, 6.363, 15.078], [0.666, -0.0, 15.073], [1.275, 3.183, 13.216], [3.25, 3.182, 13.222], [3.871, 4.775, 12.25], [0.665, 4.785, 12.259], [1.276, 1.581, 16.064], [3.251, 1.588, 16.06], [3.864, 3.181, 15.086], [0.665, 3.182, 15.088], [6.47, 0.004, 13.229], [8.444, 6.364, 13.222], [9.055, 1.598, 12.249], [5.845, 1.592, 12.255], [6.458, 4.776, 16.064], [8.431, 4.772, 16.056], [9.057, 6.362, 15.09], [5.843, 0.003, 15.089], [6.457, 3.186, 13.228], [8.43, 3.183, 13.224], [9.055, 4.766, 12.249], [5.845, 4.779, 12.255], [6.458, 1.595, 16.064], [8.431, 1.59, 16.057], [9.055, 3.18, 15.085], [5.839, 3.185, 15.09], [1.272, 3.182, 18.891], [3.227, 3.181, 18.894], [3.871, 4.765, 17.926], [0.665, 4.762, 17.928], [1.273, 1.595, 21.735], [3.25, 1.592, 21.736], [3.869, 3.179, 20.751], [0.666, 3.181, 20.744], [1.276, 0.0, 18.885], [3.252, 6.363, 18.896], [3.871, 1.595, 17.926], [0.665, 1.602, 17.928], [1.273, 4.767, 21.735], [3.251, 4.767, 21.736], [3.863, 6.361, 20.765], [0.663, -0.001, 20.755], [6.47, 3.185, 18.899], [8.445, 3.181, 18.891], [9.055, 4.778, 17.915], [5.843, 4.773, 17.928], [6.456, 1.593, 21.736], [8.43, 1.588, 21.724], [9.056, 3.179, 20.759], [5.842, 3.183, 20.759], [6.457, 0.002, 18.902], [8.429, 6.363, 18.891], [9.055, 1.584, 17.915], [5.843, 1.595, 17.927], [6.456, 4.774, 21.736], [8.43, 4.771, 21.724], [9.053, 6.361, 20.751], [5.838, 0.001, 20.764]]}, "run_times": ["r²SCAN+rVV10 relaxation of a strained layer in VASP, 2 runs (32 atoms): 1,837 to 2,474 s each on 16 vCPUs (AMD EPYC).", "r²SCAN and HSE06 levels of a strained layer in VASP, 2 runs (32 atoms): 3,395 to 4,215 s each on 16 vCPUs (AMD EPYC).", "r²SCAN levels of a strained layer, without and with spin–orbit coupling, in VASP, 2 runs (32 atoms): 795 to 1,174 s each on 16 vCPUs (AMD EPYC).", "r²SCAN relaxation of the superlattice in VASP (128 atoms): 1,212 s on 60 vCPUs (Intel Xeon)."]}